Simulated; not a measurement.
{"material": "amorphous Hf₅₀Zr₂₇Al₁₃Nb₁₀ oxide", "nominal_atomic_percent": {"Al": 4.36, "Hf": 16.75, "Nb": 3.35, "O": 66.5, "Zr": 9.05}, "how_its_cells_were_made": "The learned potential PET-MAD-S 1.6 cooled 6 melts of about 101 atoms (starting temperature 4300 to 4500 K) at 94 to 99 K/ps, with its pressure corrected to DFT's, to 45% of their starting temperature, and then to 300 K in a few ps. VASP, in r²SCAN+rVV10 without spin, then relaxed each glass's atoms and volume at 0 K. Springs kept the hot anions from pairing. So fast a quench leaves more disorder than a real glass has, and the composition may really crystallise or unmix.", "cell": "Number 3 of 6. One cell's values scatter about the glass's.", "atoms_in_the_cell": {"Al": 5, "Hf": 17, "Nb": 3, "O": 67, "Zr": 9}, "structure": {"method": "A learned potential's quench, last relaxed in r²SCAN+rVV10 by our DFT code.", "cubic_cell_side_angstrom": 10.677, "positions_angstrom": {"Al": [[5.29, 9.15, 5.41], [2.11, 7.72, 5.79], [7.17, 3.66, 3.57], [6.83, 10.07, 7.6], [3.28, 10.03, 3.84]], "Hf": [[10.17, 6.92, 4.27], [3.53, 1.87, 9.44], [8.47, 8.23, 9.41], [2.46, 4.67, 0.53], [9.21, 4.26, 9.38], [2.29, 4.6, 4.53], [6.83, 6.17, 6.76], [3.13, 6.98, 2.81], [8.45, 6.29, 1.27], [0.18, 1.66, 0.41], [5.48, 6.95, 10.25], [3.53, 9.15, 8.47], [5.85, 3.77, 0.24], [6.55, 3.06, 7.7], [6.04, 6.12, 3.71], [9.52, 9.94, 1.97], [2.72, 10.1, 0.83]], "Nb": [[10.58, 9.33, 7.25], [3.58, 1.74, 5.8], [6.18, 8.81, 1.91]], "O": [[6.87, 5.45, 0.07], [0.26, 0.39, 7.57], [9.41, 6.26, 9.92], [2.01, 1.16, 10.56], [10.3, 6.09, 2.2], [9.32, 0.19, 4.03], [7.05, 9.69, 9.41], [10.52, 8.3, 8.8], [2.32, 3.36, 6.22], [4.05, 10.64, 9.76], [9.63, 8.36, 0.58], [3.69, 2.89, 4.19], [4.4, 0.2, 5.06], [8.63, 9.3, 7.48], [2.17, 6.73, 1.06], [5.79, 4.06, 2.39], [6.45, 1.97, 3.69], [10.44, 4.26, 7.55], [10.55, 2.3, 5.82], [5.16, 9.36, 7.28], [7.22, 7.79, 0.36], [10.35, 2.55, 9.32], [8.82, 3.07, 4.02], [4.08, 7.26, 8.75], [6.72, 4.64, 5.08], [4.34, 5.23, 10.31], [10.0, 1.83, 2.19], [3.81, 2.99, 0.77], [7.56, 3.01, 9.67], [0.75, 10.5, 1.53], [1.18, 3.09, 3.48], [7.44, 10.21, 1.63], [9.83, 8.49, 3.2], [0.02, 4.89, 4.58], [2.46, 6.12, 6.54], [6.11, 1.81, 0.9], [2.82, 1.23, 7.58], [7.34, 7.54, 2.8], [6.87, 10.2, 5.75], [7.95, 5.19, 2.93], [9.04, 4.22, 0.79], [0.27, 8.24, 5.7], [4.11, 5.79, 4.26], [6.07, 7.42, 5.38], [1.99, 0.43, 4.59], [7.98, 2.41, 6.36], [2.09, 8.83, 10.07], [3.73, 0.47, 2.34], [7.95, 4.62, 7.69], [5.29, 5.01, 7.47], [5.06, 6.82, 1.98], [9.24, 0.44, 10.64], [2.66, 8.93, 2.53], [1.62, 6.77, 4.23], [0.84, 3.59, 0.86], [5.12, 2.97, 9.17], [3.48, 8.54, 4.97], [8.76, 6.26, 5.72], [5.37, 9.26, 3.51], [6.93, 7.15, 8.52], [2.42, 3.52, 8.93], [1.65, 5.82, 9.5], [5.13, 2.34, 6.46], [2.64, 4.91, 2.51], [2.01, 8.88, 7.25], [4.82, 8.77, 0.52], [6.79, 1.06, 8.23]], "Zr": [[10.17, 4.0, 2.54], [0.35, 1.4, 4.08], [0.73, 7.32, 10.47], [3.3, 5.32, 8.13], [9.23, 4.14, 5.91], [7.76, 1.07, 4.89], [7.33, 0.85, 10.26], [4.68, 2.2, 2.55], [0.87, 2.49, 7.59]]}}, "density": {"method": "The volume that VASP's r²SCAN+rVV10 gave after the learned potential's quench.", "known_error": "It was 4% from the measured density (root mean square) in 45 oxide glasses and dense films.", "g_per_cm3": 7.29}, "thermal_conductivity": {"method": "Calculated by the harmonic theory of Allen and Feldman, in r²SCAN+rVV10 without spin, by our plane-wave PAW DFT code. That relaxed the cell's atoms again at its volume, to 0.003 eV/Å, and found its force constants by perturbation theory, at 500 eV and Γ. They were interpolated to 4×4×4 wavevectors, with the long-ranged forces of the Born charges. A mode's diffusivity sums its couplings to the others by the heat flux, and we gave that sum's delta function a Gaussian's standard deviation of 1.2 meV, which is four spacings of the lower half of the modes. The modes have Bose–Einstein statistics, and the structure is frozen at every temperature. Anharmonicity, the long free paths of sound waves, any electrons' heat and a film's interfaces are left out.", "known_error": "It usually reads low, and it failed its check on films. For about 55 bulk oxide glasses at room temperature, it gave a median 0.8 of the measured value, and 0.65 to 1.1 for eight in ten. About a quarter of those were measured as diffusivities, which we multiplied by our own heat capacities. For 19 oxide and nitride films the median was 0.8 too, but that range was 0.5 to 1.6, and it predicted the changes between one laboratory's films no better than assuming none. In–Zn and In–Ga–Zn oxides read 0.45 to 0.75, and no oxide of Hf or Zr could be checked. Other temperatures are nearly unchecked, and the cold values can be much lower still, as Si₃N₄'s was at 100 K.", "at_300_k_w_per_m_k": 0.91, "along_x_y_and_z_at_300_k_w_per_m_k": [0.912, 0.884, 0.932], "by_temperature_w_per_m_k": {"100 K": 0.421, "150 K": 0.602, "200 K": 0.738, "250 K": 0.838, "300 K": 0.91, "400 K": 1.0, "500 K": 1.05, "600 K": 1.08}}, "dielectric_response": {"method": "Perturbation theory in r²SCAN+rVV10 by our DFT code, on a shifted 2×2×2 mesh, with the ions' part from the harmonic modes at Γ. One soft mode can dominate that part in a cell.", "known_error": "These weren't themselves checked against measurements. In 356 oxide cells both constants were a median 2% above those of a method in VASP, whose static constant erred by about 25% against measured oxides. That one was 1.6 to 1.8 times too high for five of nine films with much La or Zr, and only 0.4 to 0.6 of the four highest measured constants, those of Nb₂O₅, SrTa₂O₆, LaLuO₃ and a bismuth borate.", "electronic_dielectric_constant": 4.39, "static_dielectric_constant": 20.9, "mean_born_charges_e": {"Al": 3.23, "Hf": 5.08, "Nb": 5.51, "O": -2.46, "Zr": 5.1}}, "run_times": ["r²SCAN+rVV10 relaxation, perturbation theory with a field and Allen–Feldman sums in our DFT code (101 atoms): 782 s on 16 vCPUs (AMD EPYC)."]}